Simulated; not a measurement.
{"formula": "YTiGa", "space_group": "P4/nmm", "property": "a calculation that gave no result", "of": {"calculation": "magnetocrystalline anisotropy", "settings": {"functional": "r2SCAN", "self-consistent": false}}, "method": {"name": "magnetocrystalline anisotropy, for the crystal as relaxed in r²SCAN", "program": "dft"}, "notes": ["The remaining notes are on the crystal's structure and ground state.", "r²SCAN can give a metal moments that are too large, or that the real one lacks, and can choose the wrong order."], "caution": "The crystal's structure or ground state is in some doubt; see the notes after the results.", "structure": {"origin_choice": 2, "cell": {"a": 4.109, "c": 7.755}, "sites": [["Y", "2c", 0.25, 0.25, 0.3519], ["Ti", "2a", 0.75, 0.25, 0], ["Ga", "2c", 0.25, 0.25, 0.7616]], "relaxed_in": "r²SCAN", "starting_structure": "a calculated one from the Alexandria database"}, "ground_state": {"method": "r²SCAN", "program": "dft", "energy_above_hull_meV_per_atom": 17, "magnetic_order": "ferromagnetic", "kind_of_order_is_decided_in_this_method": false}, "notes_on_the_results": {"notes": ["The anisotropy is not settled, since the spins' response to spin–orbit coupling could not be solved.", "The remaining notes are on the crystal's structure and ground state.", "The magnetic order is undecided, since the lowest states are too close to rank with confidence."]}, "run_times": {"this_calculation": ["r²SCAN single point with force-theorem magnetic anisotropy, stopped by an error (6 atoms, 405 k-points, spin-polarised): 21 s on 16 vCPUs (AMD EPYC)."]}}